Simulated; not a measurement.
{"formula": "TaNb2Ru", "space_group": "F-43m", "property": "optical response and colour of a metal", "method": {"name": "r²SCAN", "program": "dft", "known_error": "In our tests on 21 metals, its reflectance near 633 nm missed the measured one by 4 percentage points in the median, but by 19 to 28 in copper, TiN and AuAl₂, and in an earlier test by 38 in VN."}, "notes": ["The spectrum is that of independent particles, without local fields or spin–orbit coupling. The free electrons' damping isn't calculated, but taken as 0.1 eV. The transitions between bands are smeared by 0.1 eV, and their lifetimes, which would smooth peaks and dips, are left out.", "A reflectance is a flat surface's at normal incidence, and the colour is that of its mirror reflection in daylight. They and ε are means over polarisations. The film is free-standing and has that mean ε, and the sunlight is AM1.5G. The sphere is far smaller than the wavelength, and a value for a range is a mean over photon energy.", "The lowest plasmon is taken as the first energy at which ε₁ rises through zero with an ε₂ under 2, or under 5 if that zero is sharp. The strongest peak of energy loss can lie far higher. Over 8 eV ε₁ often grazes zero, so the plasmon can be many eV wide, and another zero could have counted. Its energy hasn't been tested against measurement."], "values": {"unscreened_plasma_energy_of_free_electrons_eV": 5.78, "lowest_plasmon_eV": 11.04, "interband_onset_eV": null, "reflectance_percent": {"450 nm": 62, "550 nm": 61, "633 nm": 65, "650 nm": 66}, "permittivity_at_633_nm": {"ε1": -7.9, "ε2": 30}, "interband_ε2": {"0.5 eV": 67, "0.75 eV": 70, "1 eV": 63, "1.25 eV": 61, "1.5 eV": 46, "2 eV": 29, "3 eV": 22, "5 eV": 16}, "plasmonic_quality_−ε1/ε2_at_633_nm": 0.26, "colour_CIELAB": {"L*": 83, "a*": 3, "b*": 1, "C*": 3}, "sunlight_absorbed_by_an_opaque_piece_percent": 32, "daylight_through_a_10_nm_film_percent": 15, "absorption_of_a_small_sphere_in_water_um2_per_um3": {"400 to 700 nm": 10, "700 to 1350 nm": 2.7}, "mean_interband_ε2_from_800_to_2500_nm": 63}, "structure": {"cell": {"a": 6.428}, "sites": [["Ta", "4a", 0, 0, 0], ["Nb", "4b", 0.5, 0.5, 0.5], ["Nb", "4c", 0.25, 0.25, 0.25], ["Ru", "4d", 0.75, 0.75, 0.75]], "relaxed_in": "r²SCAN", "starting_structure": "a calculated one from the Open Quantum Materials Database"}, "ground_state": {"method": "r²SCAN", "program": "dft", "energy_above_hull_meV_per_atom": 18, "magnetic_order": "none"}, "notes_on_the_results": {"notes": ["With the transitions between bands, the lowest plasmon lies at 11.04 eV, where the mean ε₁ rises through zero and ε₂, with the free electrons' part, is 1.3.", "The mean ε₂ of the transitions between bands is already over 1 at 0.3 eV, the lowest energy that is looked at, so no onset is given. A clear window, in which it stays under 1 just above the plasmon, is looked for only where the plasmon lies under 5 eV.", "The absorption of a small sphere of it in water has no strong, clear peak between 0.5 and 5 eV, but rises to 34 μm² per μm³ by 5 eV. The sphere's plasmon needs ε₁ near −3.5 and a small ε₂."]}, "run_times": {"this_property": ["r²SCAN single point with independent-particle optics (4 atoms, 1,024 k-points, 69 bands, k·p interpolation between the k-points): 18 s on 4 vCPUs (AMD EPYC)."]}}